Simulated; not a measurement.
{"formula": "SrCaCuSb2", "space_group": "Cmc2_1", "property": "electric field gradients and quadrupole couplings", "method": {"name": "r²SCAN+rVV10", "program": "dft", "known_error": "In our tests on 74 crystals, 83 quadrupole couplings of various elements lay typically 10% from the measured ones, and within 25% four times in five, though small ones can be far off."}, "notes": ["The gradients are for atoms at rest. Vzz is the tensor's principal value of largest size. A coupling is the size of eQVzz/h, for the isotope's tabulated quadrupole moment Q (Stone, IAEA, INDC(NDS)-0833, 2021). A site's number counts its element's sites in the structure's order.", "Spin–orbit coupling is left out, which can move the gradients at and beside Sb. In our tests it moved some heavy elements' by next to nothing, and Bi's in Bi₂Se₃ by over half."], "caution": "Some of these results are doubtful; see the notes after them.", "values": {"sites": {"Sr": {"Vzz_1e21_V_per_m2": 4.25, "asymmetry": 0.36, "isotope": "87Sr", "quadrupole_coupling_size_MHz": 31.3, "highest_NQR_line_MHz": 5.17}, "Ca": {"Vzz_1e21_V_per_m2": -0.85, "asymmetry": 0.77, "isotope": "43Ca", "quadrupole_coupling_size_MHz": 0.843, "highest_NQR_line_MHz": 0.169}, "Cu": {"Vzz_1e21_V_per_m2": -1.39, "asymmetry": 0.56, "Vzz_axis": "along a", "isotope": "63Cu", "quadrupole_coupling_size_MHz": 7.38, "highest_NQR_line_MHz": 3.87}, "Sb1": {"Vzz_1e21_V_per_m2": -10.3, "asymmetry": 0.26, "isotope": "121Sb", "quadrupole_coupling_size_MHz": 135, "highest_NQR_line_MHz": 39.9}, "Sb2": {"Vzz_1e21_V_per_m2": 18.0, "asymmetry": 0.77, "isotope": "121Sb", "quadrupole_coupling_size_MHz": 236, "highest_NQR_line_MHz": 64.8}}}, "structure": {"cell": {"a": 4.583, "b": 17.228, "c": 7.131}, "sites": [["Sr", "4a", 0, 0.2074, 0], ["Ca", "4a", 0, 0.0135, 0.2642], ["Cu", "4a", 0, 0.4142, 0.1109], ["Sb", "4a", 0, 0.1559, 0.5301], ["Sb", "4a", 0, 0.436, 0.4869]], "relaxed_in": "r²SCAN+rVV10", "starting_structure": "a calculated one from the Open Quantum Materials Database"}, "ground_state": {"method": "r²SCAN+rVV10", "program": "dft", "energy_above_hull_meV_per_atom": 87, "magnetic_order": "none"}, "notes_on_the_results": {"notes": ["By Löwdin's projections, Cu's d orbitals hold 9.74 electrons, and dxy + dx²−y² − (dxz + dyz)/2 − dz² is 0.00, with z along the axis of Vzz. These counts move charge from anions to cations, so they compare only between sites with like neighbours, and to about 0.03 electron. A positive imbalance makes Vzz more positive, but uneven p orbitals, which aren't counted, often outweigh it.", "At Sr, Ca, Sb1 and Sb2, a coarser mesh of k-points may change the gradient by up to a quarter, or by 0.04 × 10²¹ V/m² where it is small."]}, "run_times": {"this_property": ["r²SCAN+rVV10 single point with electric field gradients, 2 runs (10 atoms): 26 s (756 k-points) and 42 s (1,512 k-points) on 16 vCPUs (AMD EPYC).", "r²SCAN+rVV10 single point (10 atoms, 360 k-points): 25 s on 16 vCPUs (AMD EPYC).", "Together these used 25 vCPU-minutes."]}}